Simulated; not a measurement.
{"formula": "MnIrPd6", "space_group": "Fm-3m", "property": "magnetocrystalline anisotropy and orbital moments", "method": {"name": "r²SCAN with spin–orbit coupling, in the projected form, by second variation, summed by tetrahedra", "program": "dft", "known_error": "On 20 ferromagnetic metals in our tests, given their measured structures and orders, it had the measured easy direction for 16 and the anisotropy constant within a factor of two for 10, but another order can reverse its sign. r²SCAN has no unique form for spins that can tilt. On 60 random magnets with small cells, in the DFT code but with smearing, older PAW data and coarser k-meshes, the spin–orbit part in its multicollinear form, which we trust less, differed from the projected form's by a median of 21%, and had the other sign for 6. In the projected form, second variation came within 10% of self-consistent runs for 56 of the 58 of those that had both."}, "notes": ["The anisotropy is for 0 K, and includes the dipolar energy. We haven't tested the orbital moments against measurements.", "The remaining notes are on the crystal's structure and ground state.", "r²SCAN can give a metal moments that are too large, or that the real one lacks, and can choose the wrong order."], "caution": "Some of these results are doubtful; see the notes after them.", "values": {"anisotropy_constant_MJ_per_m3": -0.058, "anisotropy_energy_meV_per_magnetic_atom": -0.043, "easy_plane_at_right_angles_to": "c", "direction_is_clear_of_the_k_point_error": false, "orbital_moments_μB": {"spins along c": {"Mn": 0.015, "Ir": 0.051, "Pd": 0.006}, "spins along a": {"Mn": 0.016, "Ir": 0.037, "Pd": -0.001}}}, "structure": {"cell": {"a": 7.788}, "sites": [["Mn", "4a", 0, 0, 0], ["Ir", "4b", 0.5, 0.5, 0.5], ["Pd", "24d", 0, 0.25, 0.25]], "relaxed_in": "r²SCAN", "starting_structure": "a calculated one from the Open Quantum Materials Database"}, "ground_state": {"method": "r²SCAN", "program": "dft", "energy_above_hull_meV_per_atom": 58, "magnetic_order": "antiferromagnetic"}, "notes_on_the_results": {"notes": ["In the calculated order, spins are opposed in 2/3 of the Mn–Mn pairs at 5.51 Å and in none at 7.79 Å. The real crystal's pattern can be another.", "Spin–orbit coupling is added to the collinear state by second variation. In r²SCAN the spin moments within atomic spheres are Mn ±4.27; Ir ±0.12; Pd ±0.04 and 0.00 μB.", "The spins come out lying in the plane at right angles to c. Along c they cost 0.043 meV per magnetic atom more, so K = −0.058 MJ/m³, to within about 0.033 from the k-points and how they are summed. K is too near its error, so which direction is easier isn't settled. The order has less symmetry than the crystal, and this is for the domain whose spins are reversed by the shortest step along [011] and kept by that along [110].", "In meV per magnetic atom, the energy along a less that along c is made of −0.0054 from spin–orbit coupling in second variation with smearing, −0.0078 from removing the smearing and −0.0297 from the dipolar fields between the atoms (without a sample's shape). Half the change in each element's spin–orbit energy is Mn +0.0032, Ir −0.0181, Pd +0.0075. That splits what two elements cause together equally between them, and would add up to the first part if second order were exact. The shares leave out what removing the smearing adds, so they are at best a rough guide to which element causes the anisotropy.", "Orbital moments are means over a site's atoms, projected on orthogonalised (Löwdin) atomic orbitals, in second variation, and positive where parallel to the atom's spin.", "The elements' parts nearly cancel, so second variation may be far off a self-consistent result.", "The dipolar part is summed over the spin density of the run without spin–orbit coupling. It leaves out each atom's field on itself, taking an atom to be all the points that lie nearest to it. With touching spheres as the atoms, it would be −0.0303 meV per magnetic atom, in place of −0.0297.", "In its projected form, r²SCAN sees the spin density only along the direction that is being tested, so a tilt of the spins away from that direction has no exchange field.", "The finest k-mesh has 1,960 points. The directions' energies are summed on it by tetrahedra, which have no smearing but converge more slowly with the k-mesh. The density, the spin and orbital moments and the elements' shares have a Gaussian smearing of 0.1 eV. The PAW data and the cutoff, of 627 eV, are the defaults of the DFT code."]}, "run_times": {"this_property": ["r²SCAN single point (16 atoms, 245 k-points, spin-polarised): 36 s on 8 vCPUs (Intel Xeon).", "NumPy and SciPy, dipolar sum over the spin density: 8 s on 8 vCPUs (Intel Xeon).", "r²SCAN single point with force-theorem magnetic anisotropy, continued from the converged state (16 atoms, 245 k-points, 1,960-point k-mesh for the non-self-consistent bands, spin-polarised): 8.7 min on 8 vCPUs (Intel Xeon).", "Together these used 76 vCPU-minutes."]}}